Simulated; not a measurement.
{"formula": "Ag(BF4)F", "space_group": "C2/c", "property": "relaxed structure and formation energy", "method": {"name": "r²SCAN", "program": "dft", "known_error": "On oxides and halides in our tests, it missed measured formation enthalpies by 0.07 eV per atom and volumes by 1% on average. Its competing phases and elements may have used one too. Put on one zero, their energies agreed within 0.13 meV per atom in nine of ten, but about one magnetic run in fifty ended in another state."}, "notes": ["The hull is built from a list of measured and predicted phases of these elements, in the same method. Most of those were relaxed by a learned potential and then loosely by DFT, which in a few left the potential's cell as it was.", "In our tests the cohesive energies of 22 transition metals missed by 0.4 eV per atom on average, and a compound carries its elements' errors in proportion.", "A label such as F1 counts that element's sites, in the structure's order.", "The formation energy is relative to fcc Ag, α-rhombohedral B and F₂ molecules.", "r²SCAN can choose the wrong magnetic order, or give one to a crystal that really has none."], "caution": "Some of these results are doubtful; see the notes after them.", "structure": {"cell": {"a": 7.702, "b": 7.239, "c": 7.702, "beta": 118.8}, "sites": [["Ag", "4c", 0.25, 0.25, 0], ["B", "4e", 0, 0.1799, 0.25], ["F", "4e", 0, 0.6832, 0.25], ["F", "8f", 0.0992, 0.298, 0.1794], ["F", "8f", 0.1361, 0.0719, 0.4045]], "relaxed_in": "r²SCAN", "before_relaxation": {"source": "a calculated one from the Alexandria database", "space_group": "C2/c", "cell": {"a": 7.879, "b": 7.536, "c": 7.82, "beta": 118.81}, "sites": [["Ag", "4c", 0.25, 0.25, 0], ["B", "4e", 0, 0.1699, 0.25], ["F", "4e", 0, 0.6897, 0.25], ["F", "8f", 0.0958, 0.286, 0.1777], ["F", "8f", 0.1366, 0.0658, 0.403]]}}, "values": {"formation_energy_eV_per_atom": -2.316, "energy_above_hull_meV_per_atom": 9, "cohesive_energy_eV_per_atom": 4.24, "band_gap_eV": 1.05, "gap_is_direct": false, "least_direct_gap_eV": 1.08, "density_g_per_cm3": 3.77, "volume_Å3_per_atom": 13.44, "magnetic_order": "antiferromagnetic", "kind_of_order_is_decided_in_this_method": true, "net_moment_μB_per_formula_unit": 0.0, "dimensions_of_bonding": 3, "is_polar": false, "nearest_neighbours_Å": {"B–F": 1.39, "Ag–F": 2.02}, "neighbours": {"Ag": "6 F (2 at 2.02, 2 at 2.22 and 2 at 2.47 Å) [AgF₆ octahedron, uneven bonds, angles 83 to 97°]", "B": "4 F (2 at 1.39 and 2 at 1.42 Å)", "F1": "2 Ag at 2.02 Å (152° apart)", "F2": "1 B at 1.42 Å and 1 Ag at 2.22 Å (B–F–Ag 133°)", "F3": "1 B at 1.39 Å and 1 Ag at 2.47 Å (B–F–Ag 143°)"}, "shortest_distances_of_other_pairs_Å": {"Ag–Ag": 3.92}, "lowest_mixture_of_other_formulas": [{"formula": "BF3", "space_group": "P2_1/c", "share_of_atoms": 0.571, "formation_energy_eV_per_atom": -2.998, "structure_is_from": "the Materials Project"}, {"formula": "AgF2", "space_group": "Pbca", "share_of_atoms": 0.429, "formation_energy_eV_per_atom": -1.328, "structure_is_from": "the Materials Project"}], "energy_above_that_mixture_meV_per_atom": -34}, "measured": ["Measured on AgBF5 (P4/n): volume 12.86 Å³/atom (diffraction)."], "notes_on_the_results": {"notes": ["DFT reaches this structure both by itself and after a learned potential has taken the relaxation's first steps. No distortion of lower symmetry was looked for, except any that an order of spins or orbitals brings, so the crystal may be unstable against one.", "Through its 6 F, Ag shares corners with 2 Ag (Ag–F–Ag 152°) and 4 B. Through its 4 F, B shares corners with 4 Ag.", "The crystal lies 9 meV per atom above another structure of this formula, a measured one (COD 1509211) in space group P4/n. That structure has a formation energy of −2.325 eV per atom and 12.6 Å³ per atom, and is listed with 14 atoms in its primitive cell. On its own mesh of k-points, that structure's gap is 0.9 eV in r²SCAN (a full calculation may find another magnetic order, and a gap that differs by about 1 eV).", "The band gap is indirect, from a point near k = (0.69, 0.27, −0.29) to the zone-boundary point k = (0.5, 0.5, 0). The least direct gap lies at a point near k = (0.71, 0.3, −0.29). Here k is in the reciprocal axes of the conventional cell.", "Without a U, the gap in r²SCAN of a compound with moments on an open d shell can be several times too narrow."]}, "run_times": {"relaxation_and_ground_state": ["The learned potential PET-MAD, first guess at the structure, which DFT may not use (14 atoms): 19 s on 4 vCPUs (AMD EPYC).", "r²SCAN single point, 7 runs (14 atoms): from 10 s (180 k-points, light settings) to 18 s (63 k-points, spin-polarised) on 4 vCPUs (AMD EPYC), summing to 93 s.", "r²SCAN single point, 14 runs: from 6 s (14 atoms, 240 k-points, light settings) to 28 s (56 atoms, 48 k-points, spin-polarised, light settings) on 16 vCPUs, summing to 3.6 min.", "r²SCAN relaxation, 9 runs (14 atoms): from 7 s (63 k-points, 5 steps) to 42 s (243 k-points, spin-polarised, 11 steps) on 16 vCPUs (AMD EPYC), summing to 3.1 min.", "r²SCAN relaxation (14 atoms, 45 k-points, 7 steps): 13 s on 4 vCPUs (AMD EPYC).", "r²SCAN single point with band energies, 3 runs (14 atoms, 243 k-points, spin-polarised): from 19 s (bands at 30 k-points) to 30 s (bands at 182 k-points) on 16 vCPUs (AMD EPYC), summing to 69 s.", "Together these used 2.2 vCPU-hours."]}}